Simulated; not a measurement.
{"formula": "YDyO3", "space_group": "Ia-3", "property": "random alloy", "of": {"alloy": "(Y1-xDyx)2O3", "x": 0.5}, "method": {"name": "r²SCAN on a special quasirandom cell of 120 atoms, at 0 K and without the entropy of mixing; the gap is HSE06's without spin–orbit coupling, self-consistent on one k-point, plus what a dense mesh adds in the end members, and with degenerate band edges averaged", "program": "Our DFT code, and icet 4.0 for the arrangement", "known_error": "In our tests on crystals other than halides to which it gave 4 to 6 eV, HSE06 missed 14 measured band gaps by 0.4 eV on average, nearly always too narrow, and 28 edges of absorption by as much, either way; in 15 alloys, mostly of tetrahedral semiconductors, its bowing was 0.2 eV off on average."}, "notes": ["Those differ slightly, which adds to the error of any difference between the runs, and can by itself fail a check.", "Real 4f levels can lie within the gap, and absorb light below it.", "The distances are means over each shared site's 6 nearest atoms.", "Y is spread evenly over 2 kinds of site, though real atoms may prefer one.", "Dy is calculated as trivalent, with its 4f electrons held in the core, so their moment and levels are left out. Its PAW file is pslibrary's, regenerated with an added f projector that was set by agreement with VASP.", "Holding 4f in the core leaves false steps in formation energy from one lanthanide to the next. In our tests against measurement, and relative to La₂O₃, the sesquioxides in plain r²SCAN are bound too weakly by 0.4 eV for each Pr, 0.25 for Nd and 0.1 for Sm, and too strongly by up to 0.1 for Tb to Er and 0.2 for Tm. Gd's and Lu's, with 4f in the valence, are 0.15 and 0.2 too weak on that scale. The steps are smaller in alloys. A frozen 4f shell overstates the lanthanides' contraction. In our r²SCAN tests against measured cells, insulators' volumes were typically 2% too large with Pr or Nd and 1 to 2% too small with Dy to Tm, against 0.5% too large with Y, La or Lu.", "Coordinates of k are in the reciprocal axes of the conventional cell."], "values": {"band_gap_eV": 5.57, "band_gap_with_spin_orbit_eV": null, "gap_type": "indirect", "valence_top_at": "near k = (0.53, 0, 0)", "conduction_bottom_at": "Γ", "least_direct_gap_eV": 5.63, "bowing_at_this_x_eV": 0.01, "end_members_gaps_in_this_structure_eV": {"Y2O3": 5.65, "Dy2O3": 5.49}, "mixing_energy_meV_per_atom": 0.1, "interaction_parameter_eV_per_shared_site": 0.001, "formation_energy_eV_per_atom": -3.891, "density_g_per_cm3": 6.67, "volume_Å3_per_atom": 14.91, "volume_above_vegards_law_percent": 0.0, "mean_nearest_neighbour_distances_Å": {"Y–O": 2.28, "Dy–O": 2.28}}, "structure": {"cell": {"a": 10.604}, "sites": [[{"Y": 0.5, "Dy": 0.5}, "8a", 0, 0, 0], [{"Y": 0.5, "Dy": 0.5}, "24d", 0.2825, 0, 0.25], ["O", "48e", 0.0985, 0.1409, 0.6297]], "relaxed_in": "r²SCAN", "starting_structure": "one between the relaxed Y2O3 and Dy2O3, both begun in the structure of Y2O3, which is a measured one from the Crystallography Open Database"}, "ground_state": {"method": "r²SCAN", "program": "our DFT code", "energy_above_hull_meV_per_atom": 0}, "notes_on_the_results": {"notes": ["The gap with spin–orbit coupling isn't given, since our DFT code can't add it with the PAW data that hold the 4f electrons of Dy in the core.", "Holding 4f in the core leaves false steps in volume: in our tests it was about 2% too large with Pr or Nd and 1 to 2% too small with Dy to Tm, against about 0.5% too large with La, Y or Lu. So the end members' difference in size, and the mixing energy that comes from it, can be far off where that difference is small.", "The structure is the supercell's average, in Y2O3's symmetry, and the atoms lie up to 0.00 Å from its sites. A learned potential took the relaxation's first steps, and DFT finished it.", "The formation energy is relative to hcp Dy, hcp Y (ferromagnetic in r²SCAN, unlike the real metal; the moments lower it by about 40 meV per atom) and O₂ molecules.", "Another structure of this formula, one built by analogy with a form of TmYO₃, in space group C2, lies 1 meV per atom below the crystal, which counts as a tie, and has nearly the same volume."]}, "run_times": {"this_property": ["The learned potential PET-MAD, first guess at the structure, which DFT may not use (40 atoms): 13 s on 4 vCPUs (AMD EPYC).", "Our DFT code, r²SCAN single point, 4 runs (40 atoms): from 15 s (3×3×3 k-mesh, spin-polarised) to 25 s (24 k-points) on 4 vCPUs, summing to 84 s.", "Our DFT code, r²SCAN single point, 2 runs (40 atoms): 7 s (3×3×3 k-mesh, spin-polarised) and 11 s (4×4×4 k-mesh) on 16 vCPUs (AMD EPYC).", "Our DFT code, r²SCAN relaxation (40 atoms, 3×3×3 k-mesh, 5 steps): 20 s on 4 vCPUs (AMD EPYC 9R45).", "Our DFT code, r²SCAN relaxation, 2 runs: 6 s (40 atoms, 3×3×3 k-mesh, 6 steps) and 86 s (120 atoms, 2×2×2 k-mesh, 4 steps) on 16 vCPUs (AMD EPYC).", "Our DFT code, r²SCAN single point with band energies, 2 runs (40 atoms, 3×3×3 k-mesh): 10 s (bands at 12 k-points) and 25 s (bands at 26 k-points) on 4 vCPUs (AMD EPYC).", "Our DFT code, r²SCAN single point with band energies, 3 runs: from 11 s (40 atoms, 3×3×3 k-mesh, bands at 12 k-points) to 74 s (120 atoms, 1 k-point, bands at 14 k-points) on 16 vCPUs (AMD EPYC), summing to 98 s.", "The learned potential PET-OMat, first guess at the structure, which DFT may not use (40 atoms): 11 s on 4 vCPUs (AMD EPYC).", "The learned potential PET-OMat, relaxations of the shaken end members, with the choice of their supercell (120 atoms): 49 s on 4 vCPUs (AMD EPYC).", "Our DFT code, HSE06 single point with band energies, 2 runs (40 atoms, bands at 3 k-points): 36 s (2×2×2 k-mesh) and 1.8 min (3 k-points) on 16 vCPUs (AMD EPYC).", "Our DFT code, HSE06 single point with band energies, 2 runs (40 atoms, bands at 3 k-points): 2.7 min (2×2×2 k-mesh) and 3.8 min (3 k-points) on 16 vCPUs (AMD EPYC).", "icet and the learned potential PET-OMat, search for a special quasirandom structure, and its relaxation to start DFT from (120 atoms): 28 s on 4 vCPUs (Intel Xeon).", "Our DFT code, HSE06 single point with unfolded bands (120 atoms, 1 k-point, bands at 3 k-points): 46 min on 16 vCPUs (AMD EPYC).", "Together these used 16 vCPU-hours.", "Its runs, timed or not, include those on its pure end members."]}}